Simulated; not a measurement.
{"formula": "K2CoCl2F2", "space_group": "C2/m", "property": "effective masses", "method": {"name": "r²SCAN+U without spin–orbit coupling or phonons, as the bare bands' conductivity masses, averaged over each edge's carriers at 300 K", "program": "The DFT code and BoltzTraP2 26.3.1"}, "notes": ["A carrier's mass is the harmonic mean over directions.", "The distance to the next band is the least at one k-point, among the states within 0.1 eV of the edge.", "A density-of-states mass is that of one band with both spins which would hold as many carriers.", "The moments are held in their order, which a real crystal may have lost at 300 K. Another order, even of nearly the same energy, can halve or double a heavy mass.", "Values are capped at 50 mₑ. A heavier mass is only rough, and the interpolation's noise can make it far too light.", "These masses can depend strongly on the U, and with the same U two codes differed by a quarter in one of our tests. Real carriers in such a crystal may hop as small polarons, which are left out.", "Coordinates of k are in the reciprocal axes of the conventional cell.", "The remaining notes are on the crystal's structure and ground state.", "In our tests on five chlorides and bromides, the gap in r²SCAN with a U was up to 1.5 eV too narrow. We have tested no fluoride, whose gap may be several eV too narrow.", "r²SCAN+U can choose the wrong magnetic order, or give one to a crystal that really has none."], "caution": "Some of these results are doubtful; see the notes after them.", "structure": {"cell": {"a": 12.495, "b": 3.826, "c": 7.046, "beta": 121.01}, "sites": [["K", "4i", 0.1808, 0, 0.7146], ["Co", "2a", 0, 0, 0], ["Cl", "4i", 0.4541, 0, 0.7226], ["F", "4i", 0.1715, 0, 0.0749]], "relaxed_in": "r²SCAN+U (U = 2.3 eV on Co)", "starting_structure": "a calculated one from the Alexandria database"}, "values": {"electron_mass_mₑ": "over 50", "electron_masses_by_direction_mₑ": {"along b": 21, "at 9° from c": "over 50", "at 9° from the normal to the bc plane": "over 50"}, "electron_density_of_states_mass_mₑ": 19, "effective_density_of_conduction_states_at_300_K_per_cm3": 2.1e+21, "conduction_bottom_at": "zone-boundary point k = (0.5, 0.5, 0)", "distance_to_the_next_conduction_band_of_its_spin_eV": 0.55, "distance_to_the_conduction_bottom_of_the_other_spin_eV": 1.36, "hole_mass_mₑ": 21, "hole_masses_by_direction_mₑ": {"along b": 14, "at 2° from c": 15, "at 2° from the normal to the bc plane": "over 50"}, "hole_density_of_states_mass_mₑ": 11, "effective_density_of_valence_states_at_300_K_per_cm3": 9.1e+20, "valence_top_at": "zone-boundary point k = (0.5, 0.5, 0)", "distance_to_the_next_valence_band_of_its_spin_eV": 0.35, "distance_to_the_valence_top_of_the_other_spin_eV": 0.34}, "ground_state": {"method": "r²SCAN+U", "program": "dft", "energy_above_hull_meV_per_atom": 40, "magnetic_order": "ferromagnetic", "kind_of_order_is_decided_in_this_method": false}, "notes_on_the_results": {"notes": ["Electrons, whose edge lies at the zone-boundary point k = (0.5, 0.5, 0): 21.4 mₑ along b, 710 at 9° from c and 1000 at 9° from the normal to the bc plane, with a harmonic mean of 61. Their density-of-states mass, that of one band with both spins which would hold as many carriers as all their valleys do, is 19.3 mₑ. At the edge's own wavevector, the next band of its spin lies 0.73 eV higher. Among the states within 0.1 eV of the edge, that vertical distance falls to about 0.55 eV. The other spin's edge lies about 1.36 eV higher.", "Holes, whose edge lies at the zone-boundary point k = (0.5, 0.5, 0): 14.0 mₑ along b, 14.9 at 2° from c and 240 at 2° from the normal to the bc plane, with a harmonic mean of 21.0. Their density-of-states mass, that of one band with both spins which would hold as many carriers as all their valleys do, is 10.9 mₑ. At the edge's own wavevector, the next band of its spin lies 0.46 eV lower. Among the states within 0.1 eV of the edge, that vertical distance falls to about 0.35 eV. The other spin's edge lies about 0.34 eV lower.", "The remaining notes are on the crystal's structure and ground state.", "The magnetic order is undecided, since the lowest states are too close to rank with confidence."], "on_the_method": {"known_error": "We have no test on magnets or on bands as narrow as its electrons' and holes', whose masses depend strongly on the functional and the U, and whose real carriers often hop as small polarons."}}, "run_times": {"this_property": ["r²SCAN+U single point with band energies, 5 runs (7 atoms, 300 k-points, spin-polarised): from 7 s (bands at 72 k-points) to 29 s (bands at 320 k-points) on 16 vCPUs, summing to 84 s.", "BoltzTraP2, band interpolation and Boltzmann transport (7 atoms, 4 bands, 160 irreducible k-points): 3 s on 4 vCPUs (AMD EPYC).", "Together these used 23 vCPU-minutes."]}}